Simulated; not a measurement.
{"formula": "KLaTe2", "space_group": "R-3m", "property": "effective masses", "method": {"name": "r²SCAN+rVV10 without spin–orbit coupling or phonons, as the bare bands' conductivity masses, averaged over each edge's carriers at 300 K", "program": "The DFT code and BoltzTraP2 26.3.1", "known_error": "In our tests against HSE06 with spin–orbit coupling, r²SCAN's mean masses were 8% off for the electrons of 12 semiconductors and 13% off for the holes of nine, which were mostly too light."}, "notes": ["A carrier's mass is the harmonic mean over directions.", "The distance to the next band is the least at one k-point, among the states within 0.1 eV of the edge.", "Spin–orbit coupling on its heavy atoms can change the masses markedly.", "Spin–orbit coupling splits a degenerate valence top, and can make the holes' density-of-states mass lighter.", "Coordinates of k are in the reciprocal axes of the conventional cell.", "The remaining notes are on the crystal's structure and ground state.", "The gap in r²SCAN+rVV10 is typically 20 to 30% too narrow, by our tests.", "With spin–orbit coupling a gap in r²SCAN+rVV10 is usually too narrow, so it needn't be nearer the real one than the gap without."], "structure": {"cell": {"a": 4.686, "c": 24.219}, "sites": [["K", "3a", 0, 0, 0], ["La", "3b", 0, 0, 0.5], ["Te", "6c", 0, 0, 0.2402]], "relaxed_in": "r²SCAN+rVV10", "starting_structure": "a measured one from the Crystallography Open Database"}, "values": {"electron_mass_mₑ": 0.58, "electron_masses_by_direction_mₑ": {"in the ab plane": 0.55, "along c": 0.67}, "electron_density_of_states_mass_mₑ": 1.5, "effective_density_of_conduction_states_at_300_K_per_cm3": 4.4e+19, "conduction_bottom_at": "zone-boundary point k = (0, 0.5, 1)", "distance_to_the_next_conduction_band_eV": 0.89, "hole_mass_mₑ": 0.81, "hole_masses_by_direction_mₑ": {"in the ab plane": 0.61, "along c": 2.3}, "hole_density_of_states_mass_mₑ": 1.4, "effective_density_of_valence_states_at_300_K_per_cm3": 4.3e+19, "valence_top_at": "Γ", "distance_to_the_next_valence_band_eV": 0.0}, "ground_state": {"method": "r²SCAN+rVV10", "program": "dft", "energy_above_hull_meV_per_atom": 0, "magnetic_order": "none"}, "notes_on_the_results": {"notes": ["Two bands meet at the valence top."]}, "run_times": {"this_property": ["r²SCAN+rVV10 single point with band energies, 4 runs (4 atoms, 64 k-points): from 7 s (bands at 48 k-points) to 16 s (bands at 227 k-points) on 4 vCPUs (AMD EPYC), summing to 51 s.", "r²SCAN+rVV10 single point with band energies, 2 runs (4 atoms, 64 k-points, bands at 320 k-points): 10 s each on 16 vCPUs (AMD EPYC).", "BoltzTraP2, band interpolation and Boltzmann transport (4 atoms, 4 bands, 719 irreducible k-points): 31 s on 4 vCPUs (AMD EPYC).", "Together these used 11 vCPU-minutes."]}}